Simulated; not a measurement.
{"formula": "Y2Mg3Al2", "space_group": "Cmmm", "property": "optical response and colour of a metal", "method": {"name": "r²SCAN", "program": "dft", "known_error": "In our tests on 21 metals, its reflectance near 633 nm missed the measured one by 4 percentage points in the median, but by 19 to 28 in copper, TiN and AuAl₂, and in an earlier test by 38 in VN."}, "notes": ["The spectrum is that of independent particles, without local fields or spin–orbit coupling. The free electrons' damping isn't calculated, but taken as 0.1 eV. The transitions between bands are smeared by 0.1 eV, and their lifetimes, which would smooth peaks and dips, are left out.", "A reflectance is a flat surface's at normal incidence, and the colour is that of its mirror reflection in daylight. They and ε are means over polarisations. The film is free-standing and has that mean ε, and the sunlight is AM1.5G. The sphere is far smaller than the wavelength, and a value for a range is a mean over photon energy.", "The lowest plasmon is taken as the first energy at which ε₁ rises through zero with an ε₂ under 2, or under 5 if that zero is sharp. The strongest peak of energy loss can lie far higher. Over 8 eV ε₁ often grazes zero, so the plasmon can be many eV wide, and another zero could have counted. Its energy hasn't been tested against measurement."], "structure": {"cell": {"a": 4.44, "b": 21.441, "c": 3.509}, "sites": [["Y", "4i", 0, 0.1628, 0], ["Mg", "2a", 0, 0, 0], ["Mg", "4j", 0, 0.4247, 0.5], ["Al", "4j", 0, 0.2834, 0.5]], "relaxed_in": "r²SCAN", "starting_structure": "a calculated one from the Alexandria database"}, "values": {"unscreened_plasma_energy_of_free_electrons_eV": 3.53, "least_unscreened_plasma_energy_over_polarisations_eV": 2.57, "polarisation_of_plasmon_and_onset": "along c", "lowest_plasmon_eV": 13.0, "interband_onset_eV": null, "reflectance_percent": {"450 nm": 63, "550 nm": 64, "633 nm": 65, "650 nm": 66}, "permittivity_at_633_nm": {"ε1": -9.9, "ε2": 17}, "interband_ε2": {"0.5 eV": 53, "0.75 eV": 49, "1 eV": 55, "1.25 eV": 48, "1.5 eV": 35, "2 eV": 17, "3 eV": 9.0, "5 eV": 4.8}, "plasmonic_quality_−ε1/ε2_at_633_nm": 0.57, "colour_CIELAB": {"L*": 84, "a*": -1, "b*": 1, "C*": 1}, "sunlight_absorbed_by_an_opaque_piece_percent": 33, "daylight_through_a_10_nm_film_percent": 24, "width_of_hyperbolic_range_eV": 0.0, "absorption_of_a_small_sphere_in_water_um2_per_um3": {"400 to 700 nm": 18, "700 to 1350 nm": 3.4}, "mean_interband_ε2_from_800_to_2500_nm": 48}, "ground_state": {"method": "r²SCAN", "program": "dft", "energy_above_hull_meV_per_atom": 54, "magnetic_order": "none"}, "notes_on_the_results": {"notes": ["The free electrons' plasma energy is 3.53 eV (3.5 along a, 2.6 along b and 4.3 along c). The plasmon is given for light polarised along c, where the crystal conducts best. That polarisation's ε₁ first rises through zero at 0.75 eV, but with an ε₂ of 55 that is too damped to count as a plasmon. The lowest zero that is sharp, or has little loss, is the plasmon at 13.00 eV.", "For light polarised along c, the ε₂ of the transitions between bands is already over 1 at 0.3 eV, the lowest energy that is looked at, so no onset is given. A clear window, in which it stays under 1 just above the plasmon, is looked for only where the plasmon lies under 5 eV.", "At 633 nm, by axis, ε is −14 + 18i along a, −2.0 + 19i along b and −13 + 16i along c. Depending on the polarisation, it reflects 70% along a, 55% along b and 70% along c, a contrast of 16 points by the unrounded values.", "The absorption of a small sphere of it in water has no strong, clear peak between 0.5 and 5 eV, but rises to 111 μm² per μm³ by 5 eV. The sphere's plasmon needs ε₁ near −3.5 and a small ε₂.", "From 0.32 eV to 0.74 eV, ε₁ is negative for one polarisation and positive for another, and that is the widest of several such stretches. But to count as hyperbolic it has to be larger in size than ε₂ in both, and no such range is 0.05 eV wide. Within that stretch it comes nearest at 0.45 eV, where ε is −29 + 68i along a, 24 + 46i along b and −45 + 84i along c."]}, "run_times": {"this_property": ["r²SCAN single point with independent-particle optics (7 atoms, 336 k-points, 84-point k-mesh for the optics, 89 bands, k·p interpolation between the k-points): 45 s on 4 vCPUs (AMD EPYC)."]}}